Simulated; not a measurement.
{"formula": "BaSrSiSe4", "space_group": "P2_1/m", "property": "shifts of the vibrations at Γ with pressure", "method": {"name": "harmonic modes at Γ, from force constants by displacements in r²SCAN+rVV10, in cells with 2% less and more volume, with the shape and atoms relaxed", "program": "The DFT code, with our own scripts for the modes and their slopes", "known_error": "In our tests on 14 insulators without moments, half of 62 measured slopes, all under 10 cm⁻¹ per GPa, were met within 0.4, and nine in ten within 1.1."}, "notes": ["A Grüneisen parameter is −d ln ν/d ln V, and a slope is that times the frequency over the bulk modulus, both at zero pressure and 0 K.", "A line whose frequency is imaginary or zero is given no shift.", "Under 50 cm⁻¹ neither a Grüneisen parameter nor a slope counts as a value, since a small error in the forces can change them much.", "In our tests, two codes' Grüneisen parameters differed by up to 0.15 for lines above 170 cm⁻¹, and mostly by up to 0.4 for those from 90 to 150, and none under 90 was compared. For a line near 90 cm⁻¹ that pressure softens fast, they were −5.9 and −4.4.", "Polar modes are taken at their transverse frequencies.", "The cell's angles change too, so the axes' changes needn't add up to the volume's.", "A negative frequency is an imaginary one.", "The remaining notes are on the crystal's structure and ground state.", "The gap in r²SCAN+rVV10 is typically 20 to 30% too narrow, by our tests."], "caution": "Some of these results are doubtful; see the notes after them.", "values": {"highest_mode_slope_cm-1_per_GPa": 4.0, "highest_mode_gruneisen_parameter": 0.31, "least_gruneisen_parameter_of_modes_from_50_cm-1": 0.2, "modes": [{"frequency_cm-1": -18, "symmetry": "Au", "allowed_in": "infrared", "gruneisen_parameter": null, "slope_cm-1_per_GPa": null, "kinetic_energy_and_motion": "Se 72%, Sr 22%"}, {"frequency_cm-1": 38, "symmetry": "Bg", "allowed_in": "Raman", "gruneisen_parameter": null, "slope_cm-1_per_GPa": null, "kinetic_energy_and_motion": "Se 41%, Sr 36%, Ba 23%"}, {"frequency_cm-1": 49, "symmetry": "Ag", "allowed_in": "Raman", "gruneisen_parameter": null, "slope_cm-1_per_GPa": null, "kinetic_energy_and_motion": "Ba 48%, Se 40%"}, {"frequency_cm-1": 61, "symmetry": "Au", "allowed_in": "infrared", "gruneisen_parameter": 3.9, "slope_cm-1_per_GPa": 6.8, "kinetic_energy_and_motion": "Ba 59%, Sr 28%"}, {"frequency_cm-1": 64, "symmetry": "Bg", "allowed_in": "Raman", "gruneisen_parameter": 1.5, "slope_cm-1_per_GPa": 2.8, "kinetic_energy_and_motion": "Se 86%"}, {"frequency_cm-1": 69, "symmetry": "Au", "allowed_in": "infrared", "gruneisen_parameter": 1.5, "slope_cm-1_per_GPa": 3.1, "kinetic_energy_and_motion": "Se 85%; turns SiSe₄ groups"}, {"frequency_cm-1": 70, "symmetry": "Bu", "allowed_in": "infrared", "gruneisen_parameter": 1.8, "slope_cm-1_per_GPa": 3.6, "kinetic_energy_and_motion": "Ba 66%, Se 19%"}, {"frequency_cm-1": 71, "symmetry": "Ag", "allowed_in": "Raman", "gruneisen_parameter": 1.4, "slope_cm-1_per_GPa": 2.9, "kinetic_energy_and_motion": "Se 53%, Ba 28%"}, {"frequency_cm-1": 72, "symmetry": "Bg", "allowed_in": "Raman", "gruneisen_parameter": 2.0, "slope_cm-1_per_GPa": 4.3, "kinetic_energy_and_motion": "Ba 52%, Se 46%"}, {"frequency_cm-1": 79, "symmetry": "Ag", "allowed_in": "Raman", "gruneisen_parameter": 1.6, "slope_cm-1_per_GPa": 3.6, "kinetic_energy_and_motion": "Se 51%, Sr 28%, Ba 18%"}, {"frequency_cm-1": 81, "symmetry": "Bg", "allowed_in": "Raman", "gruneisen_parameter": 1.8, "slope_cm-1_per_GPa": 4.2, "kinetic_energy_and_motion": "Se 44%, Sr 42%"}, {"frequency_cm-1": 84, "symmetry": "Ag", "allowed_in": "Raman", "gruneisen_parameter": 0.9, "slope_cm-1_per_GPa": 2.1, "kinetic_energy_and_motion": "Ba 66%, Se 23%"}, {"frequency_cm-1": 88, "symmetry": "Bu", "allowed_in": "infrared", "gruneisen_parameter": 1.5, "slope_cm-1_per_GPa": 3.9, "kinetic_energy_and_motion": "Se 85%; turns SiSe₄ groups"}, {"frequency_cm-1": 98, "symmetry": "Bg", "allowed_in": "Raman", "gruneisen_parameter": 1.3, "slope_cm-1_per_GPa": 3.6, "kinetic_energy_and_motion": "Se 89%; turns SiSe₄ groups"}, {"frequency_cm-1": 103, "symmetry": "Ag", "allowed_in": "Raman", "gruneisen_parameter": 2.1, "slope_cm-1_per_GPa": 6.2, "kinetic_energy_and_motion": "Se 69%, Ba 23%; shifts SiSe₄ groups"}, {"frequency_cm-1": 110, "symmetry": "Ag", "allowed_in": "Raman", "gruneisen_parameter": 0.8, "slope_cm-1_per_GPa": 2.5, "kinetic_energy_and_motion": "Se 71%, Sr 21%"}, {"frequency_cm-1": 110, "symmetry": "Au", "allowed_in": "infrared", "gruneisen_parameter": 1.2, "slope_cm-1_per_GPa": 3.8, "kinetic_energy_and_motion": "Se 86%; bends SiSe₄ groups"}, {"frequency_cm-1": 112, "symmetry": "Bu", "allowed_in": "infrared", "gruneisen_parameter": 2.1, "slope_cm-1_per_GPa": 6.8, "kinetic_energy_and_motion": "Ba 55%, Se 38%"}, {"frequency_cm-1": 113, "symmetry": "Au", "allowed_in": "infrared", "gruneisen_parameter": 1.3, "slope_cm-1_per_GPa": 4.4, "kinetic_energy_and_motion": "Se 80%"}, {"frequency_cm-1": 119, "symmetry": "Bu", "allowed_in": "infrared", "gruneisen_parameter": 1.3, "slope_cm-1_per_GPa": 4.5, "kinetic_energy_and_motion": "Sr 54%, Se 34%"}, {"frequency_cm-1": 126, "symmetry": "Ag", "allowed_in": "Raman", "gruneisen_parameter": 1.4, "slope_cm-1_per_GPa": 5.1, "kinetic_energy_and_motion": "Sr 65%, Se 31%"}, {"frequency_cm-1": 129, "symmetry": "Bg", "allowed_in": "Raman", "gruneisen_parameter": 1.3, "slope_cm-1_per_GPa": 4.7, "kinetic_energy_and_motion": "Se 86%; bends SiSe₄ groups"}, {"frequency_cm-1": 132, "symmetry": "Bu", "allowed_in": "infrared", "gruneisen_parameter": 0.8, "slope_cm-1_per_GPa": 3.2, "kinetic_energy_and_motion": "Sr 50%, Se 43%"}, {"frequency_cm-1": 132, "symmetry": "Bg", "allowed_in": "Raman", "gruneisen_parameter": 0.2, "slope_cm-1_per_GPa": 1.0, "kinetic_energy_and_motion": "Se 90%; bends SiSe₄ groups"}, {"frequency_cm-1": 133, "symmetry": "Au", "allowed_in": "infrared", "gruneisen_parameter": 0.4, "slope_cm-1_per_GPa": 1.4, "kinetic_energy_and_motion": "Se 92%; bends SiSe₄ groups"}, {"frequency_cm-1": 133, "symmetry": "Bu", "allowed_in": "infrared", "gruneisen_parameter": 0.8, "slope_cm-1_per_GPa": 3.1, "kinetic_energy_and_motion": "Se 79%; bends SiSe₄ groups"}, {"frequency_cm-1": 140, "symmetry": "Ag", "allowed_in": "Raman", "gruneisen_parameter": 1.0, "slope_cm-1_per_GPa": 3.9, "kinetic_energy_and_motion": "Se 55%, Sr 41%"}, {"frequency_cm-1": 164, "symmetry": "Ag", "allowed_in": "Raman", "gruneisen_parameter": 0.7, "slope_cm-1_per_GPa": 3.1, "kinetic_energy_and_motion": "Se 92%; bends SiSe₄ groups"}, {"frequency_cm-1": 165, "symmetry": "Bu", "allowed_in": "infrared", "gruneisen_parameter": 0.7, "slope_cm-1_per_GPa": 3.5, "kinetic_energy_and_motion": "Se 79%, Sr 16%; bends SiSe₄ groups"}, {"frequency_cm-1": 176, "symmetry": "Ag", "allowed_in": "Raman", "gruneisen_parameter": 0.9, "slope_cm-1_per_GPa": 4.6, "kinetic_energy_and_motion": "Se 84%; bends SiSe₄ groups"}, {"frequency_cm-1": 179, "symmetry": "Bu", "allowed_in": "infrared", "gruneisen_parameter": 0.77, "slope_cm-1_per_GPa": 4.0, "kinetic_energy_and_motion": "Se 84%; bends SiSe₄ groups"}, {"frequency_cm-1": 234, "symmetry": "Ag", "allowed_in": "Raman", "gruneisen_parameter": 0.6, "slope_cm-1_per_GPa": 4.1, "kinetic_energy_and_motion": "Se 99%; stretches Si–Se symmetrically"}, {"frequency_cm-1": 234, "symmetry": "Bu", "allowed_in": "infrared", "gruneisen_parameter": 0.58, "slope_cm-1_per_GPa": 3.9, "kinetic_energy_and_motion": "Se 99%; stretches Si–Se symmetrically"}, {"frequency_cm-1": 419, "symmetry": "Ag", "allowed_in": "Raman", "gruneisen_parameter": 0.45, "slope_cm-1_per_GPa": 5.5, "kinetic_energy_and_motion": "Si 84%, Se 16%; stretches Si–Se antisymmetrically"}, {"frequency_cm-1": 420, "symmetry": "Au", "allowed_in": "infrared", "gruneisen_parameter": 0.47, "slope_cm-1_per_GPa": 5.7, "kinetic_energy_and_motion": "Si 83%, Se 17%; stretches Si–Se antisymmetrically"}, {"frequency_cm-1": 422, "symmetry": "Bg", "allowed_in": "Raman", "gruneisen_parameter": 0.44, "slope_cm-1_per_GPa": 5.4, "kinetic_energy_and_motion": "Si 82%, Se 18%; stretches Si–Se antisymmetrically"}, {"frequency_cm-1": 426, "symmetry": "Bu", "allowed_in": "infrared", "gruneisen_parameter": 0.53, "slope_cm-1_per_GPa": 6.6, "kinetic_energy_and_motion": "Si 85%; stretches Si–Se antisymmetrically"}, {"frequency_cm-1": 437, "symmetry": "Ag", "allowed_in": "Raman", "gruneisen_parameter": 0.3, "slope_cm-1_per_GPa": 3.8, "kinetic_energy_and_motion": "Si 84%; stretches Si–Se antisymmetrically"}, {"frequency_cm-1": 442, "symmetry": "Bu", "allowed_in": "infrared", "gruneisen_parameter": 0.31, "slope_cm-1_per_GPa": 4.0, "kinetic_energy_and_motion": "Si 83%, Se 16%; stretches Si–Se antisymmetrically"}], "bulk_modulus_GPa": 34, "percent_change_of_axes_for_1_percent_of_volume": {"a": 0.44, "b": 0.34, "c": 0.18}}, "structure": {"cell": {"a": 6.903, "b": 6.992, "c": 8.829, "beta": 108.43}, "sites": [["Ba", "2e", 0.2241, 0.25, 0.4274], ["Sr", "2e", 0.2742, 0.25, 0.9484], ["Si", "2e", 0.7114, 0.25, 0.8029], ["Se", "2e", 0.8896, 0.25, 0.0659], ["Se", "2e", 0.9048, 0.25, 0.6362], ["Se", "4f", 0.5025, 0.0041, 0.2525]], "relaxed_in": "r²SCAN+rVV10", "starting_structure": "a calculated one from the Alexandria database"}, "ground_state": {"method": "r²SCAN+rVV10", "program": "dft", "energy_above_hull_meV_per_atom": 0, "magnetic_order": "none"}, "notes_on_the_results": {"notes": ["The lowest frequency is too near zero to tell whether the crystal would distort, since for such a vibration a real one under 38 cm⁻¹ can't be told from an imaginary one.", "Its harmonic spectrum, by frozen waves, has a mode of 18i cm⁻¹ at Γ, so the crystal may distort at 0 K, and all of this is for the undistorted structure."]}, "run_times": {"this_property": ["r²SCAN+rVV10 relaxation in a fixed cell, 9 runs (14 atoms, 96 k-points): from 18 s (3 steps) to 37 s (5 steps) on 16 vCPUs (AMD EPYC), summing to 3.6 min.", "r²SCAN+rVV10 finite-difference Γ-point phonons with their ground state, 3 runs (14 atoms, 36 k-points): 2.2 to 2.5 min each on 16 vCPUs (Intel Xeon), summing to 7.2 min.", "Together these used 2.9 vCPU-hours."]}}